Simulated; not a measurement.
{"formula": "SrGaO(BO3)", "space_group": "Pbam", "property": "point defect", "of": {"defect": "O vacancy", "site": ["O", "8i", 0.0105, 0.2309, 0.2956]}, "method": {"name": "r²SCAN supercell at one k-point, searched from several starting structures in PBEsol, corrected for its size, and set against HSE06's band edges", "program": "VASP 6.6.1, with our DFT code for the band edges and the permittivity, and pydefect 0.10.1 for the correction", "known_error": "Seven anion vacancies' levels were 0.6 eV from measured ones on average; formation energies were 0.5 eV off for Schottky and Frenkel pairs, nearly all in halides, and a like calculation of neutral oxygen vacancies was 0.8 eV off."}, "notes": ["The remaining notes are on the crystal's structure and ground state.", "The gap in r²SCAN is typically 20 to 30% too narrow, by our tests."], "caution": "Some of these results are doubtful; see the notes after them.", "structure": {"cell": {"a": 9.036, "b": 15.44, "c": 5.912}, "sites": [["Sr", "4g", 0.0726, 0.121, 0], ["Sr", "4h", 0.2138, 0.9796, 0.5], ["Ga", "8i", 0.0379, 0.6536, 0.2493], ["B", "4g", 0.2063, 0.425, 0], ["B", "4h", 0.0178, 0.1873, 0.5], ["O", "4g", 0.1547, 0.6454, 0], ["O", "4g", 0.1614, 0.9674, 0], ["O", "4h", 0.0294, 0.0993, 0.5], ["O", "4h", 0.1229, 0.6078, 0.5], ["O", "8i", 0.0105, 0.2309, 0.2956], ["O", "8i", 0.1406, 0.4034, 0.2037]], "relaxed_in": "r²SCAN", "starting_structure": "a calculated one from the Materials Project"}, "values": {"host_band_gap_eV": 5.6, "stable_charges": [2, 0], "further_charges_may_be_stable": true, "transition_levels": [{"charges": "+2/0", "above_valence_band_eV": 3.3, "below_conduction_band_eV": 2.3}], "formation_energy_with_fermi_level_at_valence_band_top_eV": {"+2": -4.8, "+1": -0.58, "0": 1.81}, "formation_energy_with_fermi_level_in_mid_gap_eV": 0.8, "growth_for_these_energies": {"favours_the_defect": "most", "chemical_potentials_from_elements_at_0_K_eV": {"O": -3.37}, "in_equilibrium_with": ["solid Sr₃(BO₃)₂ from the Materials Project", "solid SrGa₁₂O₁₉ from the Materials Project", "solid SrB₂O₄ (structure by analogy)", "solid GaO from our own calculations"]}, "opposite_growth": {"chemical_potentials_from_elements_at_0_K_eV": {"O": -1.1}, "in_equilibrium_with": ["O₂ gas at 1000 K and 1 bar"], "adds_to_formation_energy_eV": 2.27}}, "ground_state": {"method": "r²SCAN", "program": "our DFT code", "energy_above_hull_meV_per_atom": 5, "magnetic_order": "none"}, "notes_on_the_results": {"notes": ["By its imaginary polar vibration the perfect crystal would distort at 0 K, and these numbers are for the undistorted form.", "Charges from +2 to 0 were calculated, in a supercell of 112 atoms whose images lie 10.8 Å apart. There, at one mean-value k-point, away from Γ, VASP relaxed eight defect structures with PBEsol, and then, with r²SCAN, the best at each charge that the defect held. A relaxation stops, often at its first step in the second functional, once it is predicted to gain under 4 meV more in the first or 8 meV in the second, and that gain is counted. One that runs out of steps may have up to 50 meV left. The size correction (after Kumagai and Oba) uses a static permittivity taken as 6 to 81 by axis. In our DFT code's perturbation theory with r²SCAN a polar vibration is imaginary, at 30i cm⁻¹, so the crystal has no static permittivity of its own, and that vibration is taken as real and very soft. Of three sites it is on the one that is lowest at a charge of +2, by 0.30 and 1.84 eV in PBEsol. Its other charges were started only there, and on another site its levels may differ. Of the eight sites that O has, only three were calculated.", "Aligned by the mean electrostatic potential, HSE06's valence-band top lies 0.79 eV below r²SCAN's, and its conduction-band bottom 0.38 eV above r²SCAN's, whose gap is 4.43 eV with the supercell's settings. Unless it is said below, a deep level stays put while those edges move, so its depth changes by that edge's shift.", "The level (+2/0) takes more than one electron at once (negative U), and there the charge +1 lies 0.91 eV higher.", "At a charge of +2, one Ga atom nearby moves 1.3 Å away from the site, and then has 4 O at 1.80 to 1.98 Å. At a charge of 0, its nearest B (at first 1.38 Å away) moves about 0.2 Å inwards.", "These energies put the crystal 1 meV per atom above its competing phases of other formulas, which is within the functional's error, so it is taken as level with them, which narrows the chemical potentials' range or fixes them.", "No run was made at a negative charge, since the search stops where PBEsol shows no level of the defect's own for more electrons, so such a state isn't ruled out.", "O₂ is taken as no richer than at 1000 K and 1 bar, and all else is at 0 K. With the Fermi level less than 2.40 eV above the valence-band top its energy is below zero, so it would form until it had pushed the Fermi level back.", "Only the nearest neighbours are listed, so longer bonds may be left out. HSE06 often makes so wide a gap too narrow, by a few tenths of an eV or, in the widest, by over 2 eV, so levels may lie further from one edge or both than is given, and one just inside the true gap may be missed. The edges' error also passes into the formation energies of charged states, and of those with a shallow or localised carrier.", "The remaining notes are on the crystal's structure and ground state.", "The crystal's relaxation began in space group P2_12_12 with 56 atoms in the primitive cell, and ended within 0.03 Å of the higher symmetry of space group Pbam.", "The crystal lies 5 meV per atom above another structure of this formula, a measured one (COD 1511162) in space group Pccn."]}, "run_times": {"this_property": ["Our DFT code, r²SCAN single point (56 atoms, 12 k-points): 23 s on 4 vCPUs (AMD EPYC).", "Our DFT code, r²SCAN single point (56 atoms, 60 k-points): 18 s on 16 vCPUs (AMD EPYC).", "Our DFT code, HSE06 single point (56 atoms, 8 k-points): 3.3 min on 32 vCPUs (Intel Xeon).", "Our DFT code, r²SCAN single point with band energies (56 atoms, 30 k-points, bands at 4 k-points): 41 s on 16 vCPUs (Intel Xeon).", "Our DFT code, r²SCAN DFPT Γ-point phonons, permittivity and Born charges with their ground state (56 atoms, 12 k-points, further k-points of its own for the field's response): 6.4 min on 16 vCPUs (Intel Xeon).", "pydefect, finite-size charge corrections, 8 runs: 3 to 5 s each on 4 vCPUs (AMD EPYC), summing to 30 s.", "Its runs, timed or not, include those on the perfect crystal, and any on an element, but not those behind its hull of competing phases."]}}